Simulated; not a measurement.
{"formula": "Na5IrO6", "space_group": "C2/m", "property": "magnetic ground state among collinear orders", "method": {"name": "r²SCAN", "program": "The DFT code, and the DFT code for spin–orbit coupling, in r²SCAN's locally collinear form", "known_error": "On oxides and halides that come out as metals without a U in our tests, it told rightly whether a magnet has a net moment or is an antiferromagnet in 25 of 44, and gave moments to 32 of 38 that have no magnetic order. Its competing phases and elements may have used any of our builds. Put on one zero, their energies agreed within 0.13 meV per atom in nine of ten, but about one magnetic run in fifty ended in another state."}, "notes": ["The moments are spins alone, and a site's is that within a sphere whose radius is about 0.4 of its atom's shortest bond. That holds only a third to three quarters of a 4d or 5d ion's spin.", "A label such as O1 counts that element's sites, in the structure's order.", "The values with spin–orbit coupling rest on a further run, with no atom moved and the spins started along c. All the others leave it out.", "The polarisation is averaged over about 0.1 eV.", "Without a U, r²SCAN can turn an insulating oxide or halide with moments into a metal.", "The magnetic orders were compared without spin–orbit coupling, which is strong on Ir, and can change which is lowest.", "r²SCAN can give a metal moments that are too large, or that the real one lacks, and can choose the wrong order."], "caution": "Some of these results are doubtful; see the notes after them.", "structure": {"cell": {"a": 5.638, "b": 9.69, "c": 5.548, "beta": 110.56}, "sites": [["Na", "2a", 0, 0, 0], ["Na", "4g", 0, 0.3257, 0], ["Na", "4h", 0, 0.1668, 0.5], ["Ir", "2d", 0, 0.5, 0.5], ["O", "4i", 0.2957, 0, 0.7085], ["O", "8j", 0.212, 0.3596, 0.7169]], "relaxed_in": "r²SCAN", "starting_structure": "a calculated one from the Open Quantum Materials Database"}, "values": {"magnetic_order": "ferromagnetic", "kind_of_order_is_decided_in_this_method": true, "net_moment_μB_per_formula_unit": 2.0, "magnetisation_T": 0.16, "site_moments_μB": {"Ir": 0.79, "O1": 0.11, "O2": 0.12}, "spin_polarisation_at_fermi_level_percent": 100, "whole_band_gap_of_the_insulating_spin_eV": 1.11, "with_spin_orbit": {"sizes_of_spin_moments_μB": {"Ir": 0.72}, "net_spin_moment_μB_per_formula_unit": 1.85}, "without_it_on_the_same_k_points": {"sizes_of_spin_moments_μB": {"Ir": 0.8}, "net_spin_moment_μB_per_formula_unit": 2.0}, "list_of_orders": [{"order": "parallel spins", "energy_meV_per_magnetic_atom": 0}, {"order": "spins opposed in none of the Ir–Ir pairs at 5.55 Å and half at 5.61 Å", "energy_meV_per_magnetic_atom": 11.5}, {"order": "spins opposed in none of the Ir–Ir pairs at 5.55 Å and 3/4 at 5.61 Å", "energy_meV_per_magnetic_atom": 11.9}, {"order": "spins opposed in none of the Ir–Ir pairs at 5.55 Å and all at 5.61 Å", "energy_meV_per_magnetic_atom": 15.0}, {"order": "spins opposed in all of the Ir–Ir pairs at 5.55 Å and none at 5.61 Å", "energy_meV_per_magnetic_atom": 30}]}, "ground_state": {"method": "r²SCAN", "program": "The DFT code, and the DFT code for spin–orbit coupling, in r²SCAN's locally collinear form", "energy_above_hull_meV_per_atom": 0}, "notes_on_the_results": {"notes": ["By their coarse meshes of k-points, the list's energies can be several meV off.", "This is the lowest state found from eight collinear starts. The list's distances and energies, per Ir, are from rougher runs with fewer k-points, on the structure relaxed from parallel spins. With the two compared states relaxed and with the full k-points, the best other state lies 4.7 meV per Ir higher. The list leaves out further states, from +37 up.", "It is a half-metal, with its gap in the minority spin.", "Spin–orbit coupling takes the ground state's density of states at the Fermi level from 0.41 to 0.30 per eV per atom.", "The spins' common axis was held where it started, and another may be lower in energy.", "With spin–orbit coupling, Ir's spin density can point many ways within each atom, and r²SCAN has no unique form for that. The run with it takes the locally collinear form, which follows the spin's direction at each point. The gap and Ir's spin can depend strongly on that choice, and on the code. The projected form, which is the DFT code's default and takes only the spin along one axis, tends to give narrower gaps, and the multicollinear form wider ones. None is known to be the most accurate.", "The integral of the spin density's size, whatever its direction, is 1.97 μB per formula unit with the coupling and 2.09 without it."]}}